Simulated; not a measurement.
{"formula": "MoCrNiRh", "space_group": "Pmmm", "property": "relaxed structure and formation energy", "method": {"name": "r²SCAN", "program": "dft", "known_error": "On magnetic metals in our tests, it missed measured formation enthalpies by 0.08 eV per atom and volumes by 2% on average. Its competing phases and elements may have used any of our builds. Put on one zero, their energies agreed within 0.13 meV per atom in nine of ten, but about one magnetic run in fifty ended in another state."}, "notes": ["A learned potential took the relaxation's first steps, and DFT finished it. No distortion of lower symmetry was looked for, except any that an order of spins or orbitals brings, so the crystal may be unstable against one.", "The hull is built from a list of measured and predicted phases of these elements, in the same method. Most of those were relaxed by a learned potential and then loosely by DFT, which in a few left the potential's cell as it was.", "In our tests the cohesive energies of 22 transition metals missed by 0.4 eV per atom on average, and a compound carries its elements' errors in proportion.", "The states at the Fermi level are averaged over about 0.1 eV.", "Our list of phases has no other structure of this formula, so none was compared.", "r²SCAN puts the magnetic metals Cr, Fe and Co too low in energy beside many of their compounds, so one that has been made can seem unstable, most of all where that element is among its competing phases. In our tests, the formation energies of CoSb, Co₂P, Zr₂Co, HfCo₂, FeGe, FeSi and Cr₃Si lay about 0.1 to 0.2 eV per atom above measured ones, but those of Pt's alloys with Cr or Fe (CrPt₃, FePt, FePt₃ and Fe₃Pt) lay about as far below.", "r²SCAN can give a metal moments that are too large, or that the real one lacks, and can choose the wrong order."], "structure": {"cell": {"a": 3.694, "b": 3.697, "c": 3.821}, "sites": [["Mo", "1a", 0, 0, 0], ["Cr", "1f", 0.5, 0.5, 0], ["Ni", "1d", 0.5, 0, 0.5], ["Rh", "1g", 0, 0.5, 0.5]], "relaxed_in": "r²SCAN", "before_relaxation": {"source": "a calculated one from the Alexandria database", "space_group": "Pmmm", "cell": {"a": 3.669, "b": 3.715, "c": 3.87}, "sites": [["Mo", "1a", 0, 0, 0], ["Cr", "1f", 0.5, 0.5, 0], ["Ni", "1d", 0.5, 0, 0.5], ["Rh", "1g", 0, 0.5, 0.5]]}}, "values": {"formation_energy_eV_per_atom": -0.017, "energy_above_hull_meV_per_atom": 97, "cohesive_energy_eV_per_atom": 4.82, "band_gap_eV": 0.0, "states_at_fermi_level_per_eV_per_atom": 0.68, "unenhanced_sommerfeld_coefficient_mJ_per_K2_per_mol_of_atoms": 1.61, "density_g_per_cm3": 9.85, "volume_Å3_per_atom": 13.05, "magnetic_order": "ferrimagnetic", "kind_of_order_is_decided_in_this_method": true, "net_moment_μB_per_formula_unit": 1.08, "dimensions_of_bonding": 3, "is_polar": false, "nearest_neighbours_Å": {"Mo–Cr": 2.61, "Ni–Rh": 2.61}, "neighbours": {"Mo": "4 Cr at 2.61 Å, 4 Ni at 2.66 Å and 4 Rh at 2.66 Å [cuboctahedron]", "Cr": "4 Mo at 2.61 Å, 4 Rh at 2.66 Å and 4 Ni at 2.66 Å [cuboctahedron]", "Ni": "4 Rh at 2.61 Å, 4 Mo at 2.66 Å and 4 Cr at 2.66 Å [cuboctahedron]", "Rh": "4 Ni at 2.61 Å, 4 Cr at 2.66 Å and 4 Mo at 2.66 Å [cuboctahedron]"}, "shortest_distances_of_other_pairs_Å": {"Mo–Mo": 3.69, "Cr–Cr": 3.69, "Ni–Ni": 3.69, "Rh–Rh": 3.69}, "lowest_mixture_of_other_formulas": [{"formula": "MoNi2Rh", "space_group": "Pnma", "share_of_atoms": 0.5, "formation_energy_eV_per_atom": -0.133, "structure_is_by_analogy": true}, {"formula": "Cr", "share_of_atoms": 0.25}, {"formula": "MoRh2", "space_group": "Pnma", "share_of_atoms": 0.188, "formation_energy_eV_per_atom": -0.256, "structure_is_from": "Alexandria"}, {"formula": "Mo", "share_of_atoms": 0.062}], "energy_above_that_mixture_meV_per_atom": 97}, "notes_on_the_results": {"notes": ["The formation energy is relative to bcc Mo, antiferromagnetic bcc Cr, ferromagnetic fcc Ni and fcc Rh."]}, "run_times": {"relaxation_and_ground_state": ["The learned potential PET-OMat, first guess at the structure, which DFT may not use (4 atoms): 12 s on 4 vCPUs (AMD EPYC).", "r²SCAN single point, 2 runs (4 atoms, spin-polarised): 8 s (180 k-points) and 19 s (810 k-points, light settings) on 4 vCPUs (AMD EPYC).", "r²SCAN relaxation, 4 runs (spin-polarised): from 11 s (4 atoms, 686 k-points, 6 steps) to 27 s (4 atoms, 4,056 k-points, 4 steps) on 16 vCPUs (AMD EPYC), summing to 66 s.", "r²SCAN single point, 13 runs (light settings): from 4 s (4 atoms, 810 k-points) to 26 s (8 atoms, 448 k-points, spin-polarised) on 4 vCPUs (AMD EPYC), summing to 3.0 min.", "r²SCAN single point, 2 runs (spin-polarised): 16 s (8 atoms, 10×10×10 k-mesh) and 18 s (16 atoms, 224 k-points, light settings) on 16 vCPUs (AMD EPYC).", "r²SCAN single point with band energies (4 atoms, 4,056 k-points, bands at 629 k-points, spin-polarised): 21 s on 16 vCPUs (AMD EPYC).", "Together these used 47 vCPU-minutes."]}}